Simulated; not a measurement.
{"formula": "BaV2O6", "space_group": "P-31m", "property": "relaxed structure and formation energy", "method": {"name": "r²SCAN", "program": "dft", "known_error": "On oxides and halides in our tests, it missed measured formation enthalpies by 0.07 eV per atom and volumes by 1% on average. Its competing phases and elements may have used any of our builds. Put on one zero, their energies agreed within 0.13 meV per atom in nine of ten, but about one magnetic run in fifty ended in another state."}, "notes": ["A learned potential took the relaxation's first steps, and DFT finished it. No distortion of lower symmetry was looked for, except any that an order of spins or orbitals brings, so the crystal may be unstable against one.", "The hull is built from a list of measured and predicted phases of these elements, in the same method. Most of those were relaxed by a learned potential and then loosely by DFT, which in a few left the potential's cell as it was.", "In our tests the cohesive energies of 22 transition metals missed by 0.4 eV per atom on average, and a compound carries its elements' errors in proportion.", "The formation energy is relative to bcc Ba, bcc V and O₂ molecules.", "The gap in r²SCAN is typically 20 to 30% too narrow, by our tests."], "values": {"formation_energy_eV_per_atom": -2.749, "energy_above_hull_meV_per_atom": 94, "cohesive_energy_eV_per_atom": 5.91, "band_gap_eV": 1.84, "gap_is_direct": false, "least_direct_gap_eV": 2.06, "density_g_per_cm3": 4.54, "volume_Å3_per_atom": 13.62, "magnetic_order": "none", "dimensions_of_bonding": 3, "is_polar": false, "nearest_neighbours_Å": {"V–O": 1.86, "Ba–O": 2.72}, "neighbours": {"Ba": "6 O at 2.72 Å [BaO₆ octahedron, angles 85 to 95°; 6 more O at 3.37 Å]", "V": "6 O at 1.86 Å", "O": "2 V at 1.86 Å (102° apart) and 1 Ba at 2.72 Å"}, "shortest_distances_of_other_pairs_Å": {"V–V": 2.9}, "lowest_mixture_of_other_formulas": [{"formula": "Ba3V4O13", "space_group": "C2/c", "share_of_atoms": 0.741, "formation_energy_eV_per_atom": -2.955, "structure_is_from": "the Materials Project"}, {"formula": "V2O5", "space_group": "P4/n", "share_of_atoms": 0.259, "formation_energy_eV_per_atom": -2.478, "structure_is_from": "our own calculations"}], "energy_above_that_mixture_meV_per_atom": 82}, "measured": ["Measured on BaV2O6 (C222): formation enthalpy -2280 kJ/mol (298 K, thermochemical tables).", "Measured on BaV2O6 (C222): formation enthalpy -2282 kJ/mol, or -2.6279 eV/atom (298 K).", "Measured on BaV2O6 (C222): formation enthalpy -2282 kJ/mol (298 K)."], "structure": {"cell": {"a": 5.025, "c": 5.607}, "sites": [["Ba", "1a", 0, 0, 0], ["V", "2d", "1/3", "2/3", 0.5], ["O", "6k", 0.4213, 0, 0.3037]], "relaxed_in": "r²SCAN", "before_relaxation": {"source": "a calculated one from the Alexandria database", "space_group": "P-31m", "cell": {"a": 5.106, "c": 5.727}, "sites": [["Ba", "1a", 0, 0, 0], ["V", "2d", "1/3", "2/3", 0.5], ["O", "6k", 0.4091, 0, 0.3077]]}}, "notes_on_the_results": {"notes": ["Through its 6 O, Ba shares corners with 12 V. Through its 6 O, V shares edges with 3 V, and corners with 6 Ba.", "The crystal lies 94 meV per atom above another structure of this formula, one from the Materials Project in space group C222. That structure has a formation energy of −2.843 eV per atom and 15.8 Å³ per atom, and is listed with 27 atoms in its primitive cell. On its own mesh of k-points, that structure's gap is 3.1 eV in r²SCAN. The Materials Project or the COD lists a sample in that space group.", "The V₂O₅ in the mixture lies 12 meV per atom below a measured form, which is in space group Pmmn (COD 2020756).", "No moments survive from a start with parallel spins.", "The band gap is indirect, from Γ to a point near k = (0.66, −0.33, 0.12). The least direct gap lies at a point near k = (0.66, −0.31, 0.12). Here k is in the reciprocal axes of the conventional cell."]}, "run_times": {"relaxation_and_ground_state": ["The learned potential PET-OMat, first guess at the structure, which DFT may not use (9 atoms): 8 s on 4 vCPUs (AMD EPYC).", "r²SCAN single point, 2 runs (9 atoms): 9 s (81 k-points, spin-polarised) and 11 s (448 k-points) on 4 vCPUs (AMD EPYC).", "r²SCAN relaxation (9 atoms, 81 k-points, 6 steps): 11 s on 4 vCPUs (AMD EPYC).", "r²SCAN single point with band energies, 3 runs (9 atoms, 81 k-points): from 8 s (bands at 16 k-points) to 11 s (bands at 66 k-points) on 4 vCPUs (AMD EPYC), summing to 28 s.", "Together these used 4.5 vCPU-minutes."]}}